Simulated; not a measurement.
{"formula": "Sr2FeGaO5", "space_group": "Cmc2_1", "property": "band gap", "method": {"name": "HSE06, without phonons or spin–orbit coupling", "program": "dft", "known_error": "In our tests on 44 magnetic insulators of 3d metals, HSE06 missed the measured gap, mostly an edge of absorption, by 0.7 eV on average, and was usually too wide."}, "notes": ["Whether the gap is direct is judged in the zone of the magnetic cell, which is twice as large as the crystal's primitive cell and folds its bands.", "Excitations within a partly filled d shell can absorb light far below this gap.", "The remaining notes are on the crystal's structure and ground state.", "r²SCAN+U can choose the wrong magnetic order, or give one to a crystal that really has none."], "structure": {"cell": {"a": 3.233, "b": 14.272, "c": 10.26}, "sites": [["Sr", "4a", 0, 0.1103, 0], ["Sr", "4a", 0, 0.1336, 0.3745], ["Fe", "4a", 0, 0.2206, 0.6579], ["Ga", "4a", 0, 0.4431, 0.2305], ["O", "4a", 0, 0.0518, 0.6397], ["O", "4a", 0, 0.2866, 0.0359], ["O", "4a", 0, 0.3159, 0.29], ["O", "4a", 0, 0.3504, 0.6803], ["O", "4a", 0, 0.4995, 0.8883]], "relaxed_in": "r²SCAN+U (U = 2.5 eV on Fe)", "starting_structure": "a calculated one from the Alexandria database"}, "values": {"band_gap_eV": 3.62, "gap_type": "direct", "least_direct_gap_eV": 3.62, "sizes_of_the_largest_moments_within_atomic_spheres_μB": {"Fe": 3.84, "O": 0.23}}, "ground_state": {"method": "r²SCAN+U", "program": "dft", "energy_above_hull_meV_per_atom": 74, "band_gap_eV": 2.64, "magnetic_order": "antiferromagnetic"}, "run_times": {"this_property": ["HSE06 single point with band energies (36 atoms, 20 k-points, bands at 6 k-points, spin-polarised): 59 s on 32 vCPUs (AMD EPYC)."]}}